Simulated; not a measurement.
{"formula": "Y2CS", "space_group": "P6_3/mmc", "property": "spin–orbit splittings at the band edges", "method": {"name": "r²SCAN with spin–orbit coupling", "program": "dft", "known_error": "In our tests on 11 semiconductors with no atom heavier than tellurium, r²SCAN's split-off energies were typically 5% under the measured ones (in Carrier and Wei, arXiv:cond-mat/0403409), while its gaps are usually too narrow, and its spin splittings have had only one test against measurement (Sakano et al., arXiv:1205.3005)."}, "notes": ["The bands, and so the gap, were made self-consistent with spin–orbit coupling, with no atom moved.", "The crystal has an inversion, which with time reversal keeps every level twofold, so no band's spins are split."], "caution": "The crystal's structure or ground state is in some doubt; see the notes after the results.", "structure": {"cell": {"a": 3.711, "c": 12.898}, "sites": [["Y", "4f", "1/3", "2/3", 0.6039], ["C", "2a", 0, 0, 0], ["S", "2c", "1/3", "2/3", 0.25]], "relaxed_in": "r²SCAN", "starting_structure": "a calculated one from the Open Quantum Materials Database"}, "values": {"r²SCAN_gap_without_the_coupling_eV": 0.33, "r²SCAN_gap_with_the_coupling_eV": 0.31, "valence_top_at": "Γ", "conduction_bottom_at": "M", "valence_spin_splitting_meV": 0, "valence_spin_splitting_coefficient_α_eV_Å": 0, "conduction_spin_splitting_meV": 0, "conduction_spin_splitting_coefficient_α_eV_Å": 0}, "ground_state": {"method": "r²SCAN", "program": "dft", "energy_above_hull_meV_per_atom": 28, "magnetic_order": "none"}, "notes_on_the_results": {"notes": ["Without the coupling, neither edge is a threefold level that lies clear of the other bands, so no split-off energy is given.", "The remaining notes are on the crystal's structure and ground state.", "The crystal lies 28 meV per atom above another structure of this formula, one from Alexandria in space group R-3m.", "In r²SCAN, a gap as narrow as this crystal's is often half the real one, or less."]}, "run_times": {"this_property": ["r²SCAN+SOC single point with band energies (8 atoms, 192 k-points, with a search for the band edges over many further k-points): 5 s on 16 vCPUs (AMD EPYC)."]}}